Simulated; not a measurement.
{"material": "amorphous BLaO₃ on GaSb", "family": "amorphous insulators on silicon, germanium and other cubic channels", "design": {"channel": "GaSb", "host": "La", "guest": "B", "share": 0.5, "nitrogen": 0}, "what": "one periodic stack of amorphous BLaO₃ and GaSb(001), with two interfaces", "formula": "Ga48La32B32O108Sb40", "method": "A stack is periodic, with two abrupt interfaces on GaSb(001), and has no native oxide, interlayer, hydrogen or fixed charge. Both of the channel's faces end in Ga. The insulator has just enough extra anions to take the electrons of the faces' cut bonds. The insulator was melted and quenched between the faces by the learned potential PET-MAD, with every mass set to 25 u, under restraints that keep the channel whole, its back bonds free of anions, the anions apart and the film unpolarised. Then r²SCAN relaxed it for up to about eight steps at one k-point, with the channel's inner planes held, and lined up the two sides by the potentials at their atoms. The insulator's edges are medians over 6 cells of the glass alone, which PET-MAD quenched and r²SCAN relaxed. They are from PBE0 with 1/ε∞ of exact exchange, in one snapshot of PET-MAD's zero-point and 300 K vibrations. The channel's edges are HSE06's at r²SCAN's lattice, with the valence edge raised as spin–orbit coupling raises r²SCAN's. The code is our DFT code, but for the channel's lattice and spin–orbit shift and the glass's ε∞, which are VASP's.", "check_against_measurements": {"summary": "This method failed its check, against internal photoemission from one group on 12 channels and photoemission from seven groups on silicon. Between channels, a change in the insulator's conduction edge over the channel's valence edge was 0.68 eV off (root mean square), where 0.5 was allowed and predicting no change gives 0.70. A change of insulator was 0.69 eV off for electrons, against 0.64, and 0.87 for holes, against 0.92. Without silica, both were about twice as far off as predicting no change. Against internal photoemission, the conduction edges of insulators other than silica lay 0.5 eV too low on silicon, on average, and 0.5 eV too high on germanium. Barriers for holes were 0.7 eV too high on average, and Al₂O₃'s and HfO₂'s on silicon 0.9 to 2.3 eV too high. Nine of the alloy channels weren't compared, SiGe among them. The channel's gap, which the barrier for electrons subtracts, is unchecked, as are the density, the permittivity and the bonds.", "properties": {}}, "caveats": ["The potential feels no long-range field, and it sets where the ions near the interface end up, and so the interface's dipole. Melting eight pairs again in r²SCAN moved their mean barriers by up to 0.7 eV, and the standard errors leave that out.", "A stack has a gap if r²SCAN gives it over 0.3 eV at its one k-point. The others are averaged in, and the mean is unsound if they are the majority.", "By our own rule, a cell is partly crystallised if its cations' strongest Bragg peak is over half a perfect crystal's. Glassy ones have 0.15 to 0.4 of it, and some lie between.", "The hybrid's gaps of these glasses can miss those of real films by about 2 eV either way. Silica's is 9.9 eV against a measured 8.9 (Afanas'ev and Stesmans, 2000)."], "this_stack": {"electron_barrier_ev": 2.824, "hole_barrier_ev": 3.432, "r2scan_gap_at_one_k_point_ev": 1.175}, "mean_of_all_stacks": {"electron_barrier_ev": 3.051, "hole_barrier_ev": 3.205, "percent_with_a_gap": 90.0}, "partly_crystallised": false, "strongest_bragg_peak_of_the_cations": 0.15, "mean_atom_of_the_channel_faces": {"bonds_to_insulator_anions": 2.0, "bonds_to_insulator_cations": 0.062, "bonds_along_the_face": 0.0, "share_with_under_four_bonds": 0.062}, "largest_force_left_ev_angstrom": 0.257, "quench_ps": 13.8, "structure_from_learned_potential": {"lattice_angstrom": [[12.272, 0.0, 0.0], [0.0, 12.272, 0.0], [0.0, 0.0, 33.186]], "sites_fractional": [["Ga", 0.0295, 0.0279, 0.4661], ["Ga", 0.248, 0.2192, 0.471], ["Ga", 0.9818, 0.4715, 0.4585], ["Ga", 0.2758, 0.7603, 0.4593], ["Ga", 0.4617, 0.9526, 0.4496], ["Ga", 0.7679, 0.2883, 0.4635], ["Ga", 0.5278, 0.5249, 0.4576], ["Ga", 0.7401, 0.7062, 0.4652], ["Sb", 0.1318, 0.3589, 0.4194], ["Sb", 0.3721, 0.1217, 0.4159], ["Sb", 0.1254, 0.8754, 0.4191], ["Sb", 0.3817, 0.6255, 0.4123], ["Sb", 0.6238, 0.3735, 0.4136], ["Sb", 0.8771, 0.1318, 0.4228], ["Sb", 0.6376, 0.8636, 0.4203], ["Sb", 0.8841, 0.6235, 0.4145], ["Ga", 0.9997, 0.2485, 0.3709], ["Ga", 0.2458, 0.9969, 0.3698], ["Ga", 0.0034, 0.7541, 0.3699], ["Ga", 0.248, 0.4953, 0.371], ["Ga", 0.4991, 0.2481, 0.3694], ["Ga", 0.7539, 0.0022, 0.373], ["Ga", 0.5052, 0.7529, 0.3688], ["Ga", 0.7518, 0.5003, 0.3695], ["Sb", 0.125, 0.125, 0.3236], ["Sb", 0.375, 0.375, 0.3236], ["Sb", 0.125, 0.625, 0.3236], ["Sb", 0.375, 0.875, 0.3236], ["Sb", 0.625, 0.125, 0.3236], ["Sb", 0.875, 0.375, 0.3236], ["Sb", 0.625, 0.625, 0.3236], ["Sb", 0.875, 0.875, 0.3236], ["Ga", 0.0, 0.0, 0.2773], ["Ga", 0.25, 0.25, 0.2773], ["Ga", 0.0, 0.5, 0.2773], ["Ga", 0.25, 0.75, 0.2773], ["Ga", 0.5, 0.0, 0.2773], ["Ga", 0.75, 0.25, 0.2773], ["Ga", 0.5, 0.5, 0.2773], ["Ga", 0.75, 0.75, 0.2773], ["Sb", 0.125, 0.375, 0.2311], ["Sb", 0.375, 0.125, 0.2311], ["Sb", 0.125, 0.875, 0.2311], ["Sb", 0.375, 0.625, 0.2311], ["Sb", 0.625, 0.375, 0.2311], ["Sb", 0.875, 0.125, 0.2311], ["Sb", 0.625, 0.875, 0.2311], ["Sb", 0.875, 0.625, 0.2311], ["Ga", 0.0, 0.25, 0.1849], ["Ga", 0.25, 0.0, 0.1849], ["Ga", 0.0, 0.75, 0.1849], ["Ga", 0.25, 0.5, 0.1849], ["Ga", 0.5, 0.25, 0.1849], ["Ga", 0.75, 0.0, 0.1849], ["Ga", 0.5, 0.75, 0.1849], ["Ga", 0.75, 0.5, 0.1849], ["Sb", 0.125, 0.125, 0.1387], ["Sb", 0.375, 0.375, 0.1387], ["Sb", 0.125, 0.625, 0.1387], ["Sb", 0.375, 0.875, 0.1387], ["Sb", 0.625, 0.125, 0.1387], ["Sb", 0.875, 0.375, 0.1387], ["Sb", 0.625, 0.625, 0.1387], ["Sb", 0.875, 0.875, 0.1387], ["Ga", 0.0054, 0.9962, 0.0935], ["Ga", 0.2516, 0.2461, 0.0899], ["Ga", 0.0051, 0.4945, 0.0895], ["Ga", 0.2536, 0.747, 0.0923], ["Ga", 0.5036, 0.9972, 0.0914], ["Ga", 0.7452, 0.2529, 0.0935], ["Ga", 0.5066, 0.4926, 0.0918], ["Ga", 0.7547, 0.7451, 0.0938], ["Sb", 0.1262, 0.3634, 0.0379], ["Sb", 0.3879, 0.1277, 0.0439], ["Sb", 0.1352, 0.8769, 0.0459], ["Sb", 0.3769, 0.6151, 0.0466], ["Sb", 0.629, 0.3712, 0.0425], ["Sb", 0.8701, 0.1198, 0.0528], ["Sb", 0.6319, 0.8651, 0.0464], ["Sb", 0.8761, 0.6237, 0.0458], ["Ga", 0.9702, 0.2414, 0.9996], ["Ga", 0.2722, 0.995, 0.9995], ["Ga", 0.9893, 0.7666, 0.0035], ["Ga", 0.2883, 0.4639, 0.9963], ["Ga", 0.4959, 0.2585, 0.9907], ["Ga", 0.7888, 0.9638, 0.0055], ["Ga", 0.5327, 0.7125, 0.0036], ["Ga", 0.7333, 0.5213, 0.9974], ["O", 0.7597, 0.9039, 0.6267], ["O", 0.0662, 0.2177, 0.7251], ["B", 0.7436, 0.2061, 0.5417], ["O", 0.8561, 0.5497, 0.8469], ["O", 0.523, 0.5527, 0.6592], ["O", 0.6739, 0.2699, 0.883], ["La", 0.7658, 0.5044, 0.5344], ["O", 0.6438, 0.0891, 0.6896], ["B", 0.2986, 0.2948, 0.6001], ["O", 0.5179, 0.6374, 0.724], ["O", 0.0181, 0.4671, 0.6361], ["La", 0.4886, 0.3185, 0.5402], ["B", 0.0218, 0.4283, 0.5386], ["O", 0.2559, 0.6844, 0.5057], ["O", 0.8615, 0.8651, 0.8926], ["La", 0.4867, 0.5069, 0.9317], ["B", 0.8474, 0.7292, 0.5541], ["O", 0.6847, 0.8227, 0.8121], ["O", 0.6537, 0.0211, 0.8728], ["O", 0.6109, 0.5994, 0.9804], ["O", 0.156, 0.1056, 0.4911], ["O", 0.5202, 0.2241, 0.8053], ["La", 0.2247, 0.7265, 0.9393], ["O", 0.1913, 0.8253, 0.6592], ["La", 0.417, 0.3992, 0.8238], ["La", 0.5131, 0.8174, 0.7703], ["B", 0.5153, 0.0315, 0.5477], ["B", 0.2657, 0.8531, 0.77], ["B", 0.1176, 0.2624, 0.5653], ["B", 0.6399, 0.3673, 0.8997], ["O", 0.3788, 0.864, 0.4804], ["B", 0.4319, 0.8663, 0.9477], ["B", 0.3014, 0.4495, 0.7377], ["O", 0.7009, 0.2889, 0.5168], ["O", 0.573, 0.4505, 0.7348], ["O", 0.1159, 0.3696, 0.5504], ["La", 0.3341, 0.9147, 0.8528], ["B", 0.6258, 0.2224, 0.7907], ["La", 0.1029, 0.0184, 0.7522], ["O", 0.0183, 0.5003, 0.8085], ["La", 0.8839, 0.6779, 0.9065], ["B", 0.3992, 0.6823, 0.8605], ["La", 0.8772, 0.0107, 0.5776], ["O", 0.7477, 0.6775, 0.7723], ["O", 0.4893, 0.0543, 0.6457], ["O", 0.3209, 0.7539, 0.7682], ["B", 0.252, 0.8188, 0.6246], ["O", 0.084, 0.1484, 0.8889], ["O", 0.9264, 0.4105, 0.5562], ["O", 0.6121, 0.451, 0.874], ["O", 0.5212, 0.9374, 0.5625], ["O", 0.9022, 0.8789, 0.9859], ["O", 0.7235, 0.0146, 0.7482], ["O", 0.7446, 0.0052, 0.9552], ["La", 0.3666, 0.7913, 0.5515], ["La", 0.4562, 0.3625, 0.6673], ["O", 0.8757, 0.3599, 0.9091], ["B", 0.6454, 0.0067, 0.7197], ["O", 0.5463, 0.7161, 0.59], ["B", 0.8602, 0.4062, 0.9456], ["O", 0.6481, 0.5938, 0.479], ["B", 0.5184, 0.6163, 0.5736], ["O", 0.4381, 0.973, 0.8005], ["O", 0.0446, 0.504, 0.5088], ["O", 0.8792, 0.7825, 0.6659], ["O", 0.4273, 0.5759, 0.8671], ["O", 0.3175, 0.3002, 0.507], ["O", 0.1972, 0.8699, 0.8028], ["O", 0.4916, 0.7701, 0.9522], ["O", 0.5077, 0.122, 0.5302], ["O", 0.8523, 0.4081, 0.4751], ["B", 0.6843, 0.3162, 0.6023], ["O", 0.2134, 0.1478, 0.7859], ["O", 0.0308, 0.9929, 0.5211], ["La", 0.5125, 0.1396, 0.8843], ["B", 0.9413, 0.1969, 0.797], ["La", 0.7835, 0.997, 0.8216], ["B", 0.0274, 0.5245, 0.6696], ["O", 0.4695, 0.7569, 0.8444], ["O", 0.895, 0.1075, 0.8766], ["O", 0.0456, 0.7294, 0.9526], ["O", 0.4237, 0.7213, 0.6719], ["O", 0.596, 0.5346, 0.5704], ["B", 0.7689, 0.7789, 0.7882], ["O", 0.0917, 0.7105, 0.75], ["O", 0.8271, 0.5135, 0.9515], ["O", 0.6318, 0.3813, 0.9401], ["O", 0.2125, 0.1115, 0.6991], ["O", 0.0242, 0.6407, 0.8578], ["B", 0.9657, 0.5605, 0.8368], ["O", 0.0313, 0.1984, 0.5695], ["O", 0.2048, 0.0131, 0.556], ["La", 0.9112, 0.6851, 0.7288], ["O", 0.2775, 0.929, 0.7408], ["La", 0.652, 0.6134, 0.8348], ["O", 0.2933, 0.7189, 0.8712], ["B", 0.6416, 0.3902, 0.7604], ["O", 0.4144, 0.3123, 0.8854], ["O", 0.4123, 0.6056, 0.5603], ["O", 0.1932, 0.93, 0.9084], ["O", 0.8356, 0.6468, 0.5825], ["O", 0.9053, 0.2829, 0.776], ["O", 0.4586, 0.9332, 0.9169], ["O", 0.9714, 0.017, 0.6989], ["La", 0.5422, 0.8709, 0.6386], ["La", 0.1314, 0.3325, 0.7813], ["O", 0.8044, 0.7054, 0.5162], ["O", 0.336, 0.2442, 0.6335], ["O", 0.7907, 0.1165, 0.5279], ["O", 0.2175, 0.0754, 0.9562], ["O", 0.8534, 0.3413, 0.689], ["O", 0.7139, 0.1801, 0.809], ["O", 0.3282, 0.4892, 0.7006], ["La", 0.7012, 0.5863, 0.6347], ["O", 0.3385, 0.8872, 0.6168], ["La", 0.2784, 0.5, 0.5253], ["La", 0.6618, 0.8709, 0.9113], ["La", 0.8366, 0.1641, 0.7189], ["O", 0.3439, 0.3875, 0.5854], ["O", 0.0188, 0.972, 0.6291], ["La", 0.8145, 0.3538, 0.8385], ["O", 0.219, 0.2323, 0.5802], ["O", 0.9359, 0.0918, 0.7854], ["O", 0.7013, 0.6914, 0.894], ["La", 0.7634, 0.1875, 0.9398], ["B", 0.5336, 0.1116, 0.6756], ["O", 0.5538, 0.1728, 0.9513], ["O", 0.8634, 0.3415, 0.9805], ["La", 0.3717, 0.1177, 0.7545], ["O", 0.8643, 0.8314, 0.7817], ["O", 0.5767, 0.3126, 0.6103], ["O", 0.4574, 0.462, 0.4994], ["O", 0.4795, 0.1893, 0.6978], ["B", 0.8733, 0.4475, 0.6972], ["O", 0.3937, 0.3666, 0.9741], ["O", 0.9906, 0.2296, 0.834], ["La", 0.2303, 0.0703, 0.6264], ["O", 0.1002, 0.2084, 0.6534], ["O", 0.6899, 0.4355, 0.7925], ["O", 0.3306, 0.3472, 0.7517], ["O", 0.2356, 0.5116, 0.7629], ["La", 0.2357, 0.274, 0.8988], ["O", 0.5035, 0.5629, 0.788], ["B", 0.9623, 0.0321, 0.6583], ["O", 0.3416, 0.8754, 0.9728], ["B", 0.2369, 0.0303, 0.9187], ["B", 0.5328, 0.55, 0.7494], ["O", 0.7355, 0.2231, 0.5836], ["O", 0.7517, 0.4021, 0.6085], ["O", 0.9505, 0.1391, 0.9604], ["O", 0.6466, 0.279, 0.7531], ["B", 0.1354, 0.0374, 0.5271], ["O", 0.3031, 0.0884, 0.8917], ["O", 0.9826, 0.4853, 0.707], ["O", 0.2146, 0.7505, 0.5944], ["La", 0.0255, 0.7667, 0.6195], ["La", 0.1648, 0.6533, 0.8074], ["B", 0.7773, 0.8204, 0.6528], ["O", 0.0684, 0.629, 0.671], ["O", 0.8882, 0.1108, 0.6447], ["La", 0.9356, 0.3022, 0.6212], ["B", 0.9915, 0.1591, 0.8685], ["O", 0.9053, 0.8203, 0.5633], ["O", 0.5654, 0.9291, 0.7171], ["O", 0.8019, 0.5318, 0.694], ["La", 0.239, 0.6788, 0.7036], ["O", 0.2828, 0.5503, 0.95], ["La", 0.9816, 0.9789, 0.9265], ["B", 0.4864, 0.6357, 0.6825], ["O", 0.2334, 0.3617, 0.8405], ["O", 0.6883, 0.7596, 0.6663], ["B", 0.1261, 0.1858, 0.6921]]}, "structure_after_r2scan": {"lattice_angstrom": [[12.272, 0.0, 0.0], [0.0, 12.272, 0.0], [0.0, 0.0, 33.186]], "sites_fractional": [["Ga", 0.0227, 0.0377, 0.4658], ["Ga", 0.2456, 0.2283, 0.471], ["Ga", 0.9749, 0.4838, 0.4558], ["Ga", 0.2651, 0.7749, 0.4563], ["Ga", 0.4566, 0.9619, 0.4479], ["Ga", 0.761, 0.3015, 0.4652], ["Ga", 0.5185, 0.5309, 0.4564], ["Ga", 0.7278, 0.7137, 0.4626], ["Sb", 0.1283, 0.3659, 0.42], ["Sb", 0.3684, 0.1301, 0.4149], ["Sb", 0.1168, 0.8867, 0.4174], ["Sb", 0.3749, 0.6345, 0.4118], ["Sb", 0.6191, 0.3798, 0.4132], ["Sb", 0.8706, 0.1412, 0.424], ["Sb", 0.6315, 0.871, 0.4193], ["Sb", 0.8757, 0.6311, 0.4129], ["Ga", 0.9997, 0.2495, 0.3713], ["Ga", 0.2466, 0.9994, 0.3692], ["Ga", 0.0028, 0.7553, 0.3692], ["Ga", 0.2479, 0.4968, 0.3709], ["Ga", 0.5006, 0.2495, 0.3688], ["Ga", 0.7556, 0.0059, 0.3729], ["Ga", 0.505, 0.7544, 0.3681], ["Ga", 0.7509, 0.5008, 0.3689], ["Sb", 0.125, 0.125, 0.3236], ["Sb", 0.375, 0.375, 0.3236], ["Sb", 0.125, 0.625, 0.3236], ["Sb", 0.375, 0.875, 0.3236], ["Sb", 0.625, 0.125, 0.3236], ["Sb", 0.875, 0.375, 0.3236], ["Sb", 0.625, 0.625, 0.3236], ["Sb", 0.875, 0.875, 0.3236], ["Ga", 0.0, 0.0, 0.2773], ["Ga", 0.25, 0.25, 0.2773], ["Ga", 0.0, 0.5, 0.2773], ["Ga", 0.25, 0.75, 0.2773], ["Ga", 0.5, 0.0, 0.2773], ["Ga", 0.75, 0.25, 0.2773], ["Ga", 0.5, 0.5, 0.2773], ["Ga", 0.75, 0.75, 0.2773], ["Sb", 0.125, 0.375, 0.2311], ["Sb", 0.375, 0.125, 0.2311], ["Sb", 0.125, 0.875, 0.2311], ["Sb", 0.375, 0.625, 0.2311], ["Sb", 0.625, 0.375, 0.2311], ["Sb", 0.875, 0.125, 0.2311], ["Sb", 0.625, 0.875, 0.2311], ["Sb", 0.875, 0.625, 0.2311], ["Ga", 0.0, 0.25, 0.1849], ["Ga", 0.25, 0.0, 0.1849], ["Ga", 0.0, 0.75, 0.1849], ["Ga", 0.25, 0.5, 0.1849], ["Ga", 0.5, 0.25, 0.1849], ["Ga", 0.75, 0.0, 0.1849], ["Ga", 0.5, 0.75, 0.1849], ["Ga", 0.75, 0.5, 0.1849], ["Sb", 0.125, 0.125, 0.1387], ["Sb", 0.375, 0.375, 0.1387], ["Sb", 0.125, 0.625, 0.1387], ["Sb", 0.375, 0.875, 0.1387], ["Sb", 0.625, 0.125, 0.1387], ["Sb", 0.875, 0.375, 0.1387], ["Sb", 0.625, 0.625, 0.1387], ["Sb", 0.875, 0.875, 0.1387], ["Ga", 0.0044, 0.9968, 0.0938], ["Ga", 0.2509, 0.245, 0.087], ["Ga", 0.0081, 0.4922, 0.0891], ["Ga", 0.251, 0.7489, 0.0932], ["Ga", 0.4923, 0.0088, 0.0912], ["Ga", 0.7442, 0.2541, 0.0932], ["Ga", 0.5048, 0.4922, 0.0928], ["Ga", 0.7511, 0.7494, 0.0951], ["Sb", 0.1217, 0.3656, 0.0342], ["Sb", 0.3889, 0.1362, 0.0386], ["Sb", 0.1292, 0.8734, 0.0466], ["Sb", 0.3748, 0.6166, 0.0501], ["Sb", 0.6217, 0.3688, 0.0427], ["Sb", 0.8695, 0.1211, 0.053], ["Sb", 0.6264, 0.8751, 0.0504], ["Sb", 0.8743, 0.6263, 0.0494], ["Ga", 0.9546, 0.2381, 0.9956], ["Ga", 0.2606, 0.9952, 0.0013], ["Ga", 0.9762, 0.7687, 0.0049], ["Ga", 0.2897, 0.4791, 0.9956], ["Ga", 0.5057, 0.2928, 0.9767], ["Ga", 0.7783, 0.9707, 0.0074], ["Ga", 0.5261, 0.7235, 0.0105], ["Ga", 0.7267, 0.5273, 0.0057], ["O", 0.7279, 0.9255, 0.6243], ["O", 0.0378, 0.2298, 0.7207], ["B", 0.7158, 0.2363, 0.5432], ["O", 0.8154, 0.5576, 0.8486], ["O", 0.4907, 0.5838, 0.6615], ["O", 0.6385, 0.2764, 0.8811], ["La", 0.7592, 0.5219, 0.5339], ["O", 0.6029, 0.1067, 0.6819], ["B", 0.2768, 0.3302, 0.5945], ["O", 0.4973, 0.6545, 0.7284], ["O", 0.0325, 0.4627, 0.6427], ["La", 0.4736, 0.3435, 0.5433], ["B", 0.0144, 0.4561, 0.5338], ["O", 0.2295, 0.7109, 0.5036], ["O", 0.8273, 0.8466, 0.8989], ["La", 0.4958, 0.5601, 0.9319], ["B", 0.8237, 0.75, 0.5522], ["O", 0.6423, 0.8288, 0.8048], ["O", 0.6311, 0.0209, 0.8728], ["O", 0.6164, 0.619, 0.9871], ["O", 0.1504, 0.1142, 0.4889], ["O", 0.4883, 0.2361, 0.8003], ["La", 0.1927, 0.7298, 0.9371], ["O", 0.161, 0.8387, 0.659], ["La", 0.3792, 0.4065, 0.8248], ["La", 0.4668, 0.8397, 0.7665], ["B", 0.5016, 0.0566, 0.5492], ["B", 0.2268, 0.8662, 0.7713], ["B", 0.0978, 0.2858, 0.5585], ["B", 0.6038, 0.3716, 0.8981], ["O", 0.3682, 0.8777, 0.4776], ["B", 0.4117, 0.8605, 0.9487], ["B", 0.267, 0.4714, 0.7389], ["O", 0.6839, 0.3202, 0.5167], ["O", 0.5477, 0.4642, 0.7326], ["O", 0.1028, 0.3826, 0.536], ["La", 0.3, 0.9146, 0.8527], ["B", 0.5949, 0.2349, 0.7875], ["La", 0.0746, 0.0355, 0.7506], ["O", 0.9739, 0.5055, 0.8092], ["La", 0.8459, 0.6665, 0.9104], ["B", 0.3665, 0.6857, 0.8566], ["La", 0.8535, 0.0299, 0.5757], ["O", 0.7297, 0.6791, 0.7734], ["O", 0.4403, 0.0796, 0.642], ["O", 0.2784, 0.7653, 0.7697], ["B", 0.2216, 0.838, 0.6245], ["O", 0.0509, 0.1169, 0.8794], ["O", 0.9299, 0.4504, 0.5587], ["O", 0.5815, 0.4583, 0.8735], ["O", 0.4908, 0.9611, 0.5626], ["O", 0.8946, 0.8875, 0.9902], ["O", 0.6868, 0.0446, 0.7423], ["O", 0.7339, 0.0044, 0.9561], ["La", 0.3332, 0.8229, 0.5496], ["La", 0.4296, 0.3914, 0.6706], ["O", 0.8394, 0.3656, 0.9081], ["B", 0.6035, 0.0379, 0.716], ["O", 0.5212, 0.7389, 0.5914], ["B", 0.8297, 0.4019, 0.9465], ["O", 0.6415, 0.5976, 0.4763], ["B", 0.4979, 0.6456, 0.5693], ["O", 0.4069, 0.9934, 0.8056], ["O", 0.032, 0.5354, 0.5049], ["O", 0.8479, 0.8035, 0.6627], ["O", 0.4047, 0.5852, 0.8673], ["O", 0.3192, 0.2943, 0.5094], ["O", 0.1554, 0.8857, 0.8026], ["O", 0.4845, 0.7756, 0.9578], ["O", 0.5119, 0.149, 0.5337], ["O", 0.8532, 0.4144, 0.4768], ["B", 0.6663, 0.3529, 0.6041], ["O", 0.1798, 0.1675, 0.7856], ["O", 0.0261, 0.006, 0.5213], ["La", 0.4836, 0.1359, 0.8794], ["B", 0.9087, 0.2044, 0.7959], ["La", 0.741, 0.0078, 0.8145], ["B", 0.0087, 0.5344, 0.6711], ["O", 0.4328, 0.761, 0.8385], ["O", 0.8577, 0.0951, 0.8739], ["O", 0.0136, 0.7245, 0.9527], ["O", 0.4027, 0.7547, 0.6809], ["O", 0.5758, 0.5635, 0.5664], ["B", 0.7337, 0.7866, 0.7842], ["O", 0.0534, 0.7272, 0.7484], ["O", 0.8029, 0.5087, 0.9561], ["O", 0.5959, 0.3868, 0.9393], ["O", 0.1925, 0.1271, 0.6989], ["O", 0.9847, 0.6452, 0.8592], ["B", 0.9251, 0.5675, 0.8378], ["O", 0.0092, 0.2252, 0.5634], ["O", 0.2027, 0.032, 0.5547], ["La", 0.8767, 0.7024, 0.7243], ["O", 0.2517, 0.9433, 0.7435], ["La", 0.6156, 0.6244, 0.832], ["O", 0.2588, 0.7168, 0.8666], ["B", 0.6148, 0.4025, 0.7582], ["O", 0.3692, 0.288, 0.8778], ["O", 0.396, 0.64, 0.552], ["O", 0.1617, 0.9213, 0.9109], ["O", 0.8131, 0.6714, 0.582], ["O", 0.8798, 0.2929, 0.7747], ["O", 0.432, 0.9186, 0.9148], ["O", 0.9448, 0.0321, 0.6961], ["La", 0.5115, 0.8934, 0.6386], ["La", 0.0924, 0.3505, 0.7776], ["O", 0.7847, 0.7206, 0.5144], ["O", 0.3337, 0.2787, 0.624], ["O", 0.768, 0.1482, 0.5301], ["O", 0.1885, 0.0655, 0.9586], ["O", 0.8261, 0.3584, 0.6847], ["O", 0.6796, 0.192, 0.808], ["O", 0.3007, 0.5157, 0.7031], ["La", 0.6643, 0.6087, 0.6317], ["O", 0.3117, 0.9028, 0.6185], ["La", 0.2623, 0.5281, 0.5191], ["La", 0.6385, 0.8743, 0.9139], ["La", 0.8137, 0.1812, 0.7144], ["O", 0.3116, 0.4258, 0.5788], ["O", 0.9857, 0.9821, 0.6265], ["La", 0.7819, 0.3649, 0.837], ["O", 0.1914, 0.2646, 0.5804], ["O", 0.9031, 0.1005, 0.7826], ["O", 0.6473, 0.6827, 0.8974], ["La", 0.743, 0.1805, 0.9329], ["B", 0.4913, 0.1341, 0.6718], ["O", 0.5382, 0.1728, 0.9466], ["O", 0.8368, 0.3289, 0.9786], ["La", 0.3429, 0.1344, 0.7552], ["O", 0.822, 0.8499, 0.7762], ["O", 0.5657, 0.3659, 0.6198], ["O", 0.4391, 0.4737, 0.4971], ["O", 0.4417, 0.2094, 0.6961], ["B", 0.8417, 0.465, 0.6936], ["O", 0.3974, 0.3963, 0.9717], ["O", 0.9495, 0.2297, 0.8348], ["La", 0.2379, 0.1014, 0.6254], ["O", 0.0877, 0.2183, 0.6501], ["O", 0.6617, 0.4473, 0.7907], ["O", 0.2983, 0.3696, 0.7523], ["O", 0.1924, 0.5291, 0.7621], ["La", 0.1915, 0.256, 0.8878], ["O", 0.467, 0.5598, 0.7878], ["B", 0.9374, 0.0474, 0.6555], ["O", 0.3206, 0.8707, 0.9729], ["B", 0.2081, 0.0206, 0.9216], ["B", 0.5039, 0.559, 0.75], ["O", 0.6923, 0.2529, 0.5841], ["O", 0.7443, 0.4316, 0.6029], ["O", 0.9361, 0.141, 0.9547], ["O", 0.6211, 0.2917, 0.7506], ["B", 0.1307, 0.051, 0.5259], ["O", 0.2732, 0.0763, 0.894], ["O", 0.9483, 0.503, 0.7064], ["O", 0.1842, 0.7749, 0.5928], ["La", 0.9949, 0.7838, 0.6173], ["La", 0.1197, 0.6672, 0.807], ["B", 0.7461, 0.843, 0.6507], ["O", 0.033, 0.6441, 0.669], ["O", 0.8699, 0.1326, 0.6417], ["La", 0.929, 0.3225, 0.6196], ["B", 0.9543, 0.1431, 0.8641], ["O", 0.8784, 0.8438, 0.5599], ["O", 0.5149, 0.9699, 0.7191], ["O", 0.7704, 0.548, 0.6885], ["La", 0.2042, 0.6968, 0.7038], ["O", 0.2866, 0.5807, 0.9537], ["La", 0.9546, 0.9699, 0.9261], ["B", 0.4622, 0.6637, 0.6875], ["O", 0.1924, 0.3763, 0.8376], ["O", 0.6572, 0.7847, 0.6664], ["B", 0.105, 0.1976, 0.6896]]}, "definitions": "The barrier for holes is the channel's valence edge less the insulator's, and that for electrons is the insulator's conduction edge less the channel's. By our own rule, the glass's valence edge passes over one filled level for every 20 anions, which in oxides usually puts it 0.2 to 0.7 eV under the highest, and with nitrogen can put it further. Its conduction edge passes over up to as many empty levels that are spread over fewer than ten atoms.", "run_times": ["r²SCAN and HSE06 on the channel's crystal in our DFT code (8 atoms): 64 s on 16 vCPUs (AMD EPYC).", "melt, quench and vibrations of the glass with PET-MAD, 6 runs (105 atoms): 2,543 to 3,599 s each on 4 vCPUs (AMD EPYC).", "r²SCAN relaxation of the glass in our DFT code, 6 runs (105 atoms): 509 to 1,582 s each on 16 vCPUs (AMD EPYC, Intel Xeon).", "levels of the glass in our DFT code, once with HSE06 and twice with dielectric-dependent PBE0, 6 runs (105 atoms): 310 to 677 s each on 16 vCPUs (AMD EPYC, Intel Xeon).", "melt and quench of the insulator on the channel with PET-MAD, 10 runs (260 atoms): 975 to 1,771 s each on 16 vCPUs (AMD EPYC).", "r²SCAN relaxation of the stack in our DFT code, 10 runs (260 atoms): 369 to 1,044 s each on 16 vCPUs (AMD EPYC, Intel Xeon)."]}